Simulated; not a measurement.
{"formula": "K2LiLuSb2", "space_group": "Ibam", "property": "spin–orbit splittings at the band edges", "method": {"name": "r²SCAN with spin–orbit coupling", "program": "dft", "known_error": "In our tests on 11 semiconductors with no atom heavier than tellurium, r²SCAN's split-off energies were typically 5% under the measured ones (in Carrier and Wei, arXiv:cond-mat/0403409), while its gaps are usually too narrow, and its spin splittings have had only one test against measurement (Sakano et al., arXiv:1205.3005)."}, "notes": ["The bands, and so the gap, were made self-consistent with spin–orbit coupling, with no atom moved.", "The crystal has an inversion, which with time reversal keeps every level twofold, so no band's spins are split.", "Coordinates of k are in the reciprocal axes of the conventional cell.", "The remaining notes are on the crystal's structure and ground state.", "The gap in r²SCAN+rVV10 is typically 20 to 30% too narrow, by our tests."], "values": {"r²SCAN_gap_without_the_coupling_eV": 1.39, "r²SCAN_gap_with_the_coupling_eV": 1.37, "valence_top_at": "near k = (0.47, 0.01, 0)", "conduction_bottom_at": "near k = (0.35, 0.98, 0)", "valence_spin_splitting_meV": 0, "valence_spin_splitting_coefficient_α_eV_Å": 0, "conduction_spin_splitting_meV": 0, "conduction_spin_splitting_coefficient_α_eV_Å": 0}, "structure": {"cell": {"a": 7.036, "b": 15.982, "c": 7.116}, "sites": [["K", "8j", 0.2201, 0.1769, 0], ["Li", "4a", 0, 0, 0.25], ["Lu", "4b", 0.5, 0, 0.25], ["Sb", "8j", 0.2452, 0.4006, 0]], "relaxed_in": "r²SCAN+rVV10", "starting_structure": "a guess, made by putting other elements into another crystal's structure, and relaxing or resizing it with learned potentials"}, "ground_state": {"method": "r²SCAN+rVV10", "program": "dft", "energy_above_hull_meV_per_atom": 11, "magnetic_order": "none"}, "notes_on_the_results": {"notes": ["Without the coupling, neither edge is a threefold level that lies clear of the other bands, so no split-off energy is given.", "The remaining notes are on the crystal's structure and ground state.", "The crystal lies 11 meV per atom above another structure of this formula, one from our own calculations in space group P-4m2."]}, "run_times": {"this_property": ["r²SCAN single point, 2 runs (12 atoms): 22 s (32 k-points) and 40 s (120 k-points) on 4 vCPUs (Intel Xeon).", "r²SCAN single point with band energies, 3 runs (12 atoms, 32 k-points): from 27 s (bands at 10 k-points) to 43 s (bands at 30 k-points) on 4 vCPUs (Intel Xeon), summing to 1.7 min.", "r²SCAN+SOC single point with band energies (12 atoms, 32 k-points, with a search for the band edges over many further k-points): 18 s on 16 vCPUs (AMD EPYC).", "Together these used 16 vCPU-minutes."]}}